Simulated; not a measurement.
{"formula": "Rb2TeI4Br2", "space_group": "C2/m", "property": "spin–orbit splittings at the band edges", "method": {"name": "r²SCAN with spin–orbit coupling", "program": "dft", "known_error": "In our tests on 11 semiconductors with no atom heavier than tellurium, r²SCAN's split-off energies were typically 5% under the measured ones (in Carrier and Wei, arXiv:cond-mat/0403409), while its gaps are usually too narrow, and its spin splittings have had only one test against measurement (Sakano et al., arXiv:1205.3005)."}, "notes": ["The bands, and so the gap, were made self-consistent with spin–orbit coupling, with no atom moved.", "The crystal has an inversion, which with time reversal keeps every level twofold, so no band's spins are split.", "Coordinates of k are in the reciprocal axes of the conventional cell.", "The remaining notes are on the crystal's structure and ground state.", "The gap of a halide in r²SCAN+rVV10 is typically 25 to 35% too narrow, by our tests.", "With spin–orbit coupling a gap in r²SCAN+rVV10 is usually too narrow, so it needn't be nearer the real one than the gap without."], "structure": {"cell": {"a": 13.539, "b": 8.131, "c": 8.327, "beta": 128.76}, "sites": [["Rb", "4i", 0.2485, 0, 0.7786], ["Te", "2a", 0, 0, 0], ["I", "8j", 0.0329, 0.2539, 0.282], ["Br", "4i", 0.2533, 0, 0.2002]], "relaxed_in": "r²SCAN+rVV10", "starting_structure": "a calculated one from the Alexandria database"}, "values": {"r²SCAN_gap_without_the_coupling_eV": 1.72, "r²SCAN_gap_with_the_coupling_eV": 1.58, "valence_top_at": "zone-boundary point k = (0.5, 0.5, −0.5)", "conduction_bottom_at": "zone-boundary point k = (1, 0, −0.5)", "valence_spin_splitting_meV": 0, "valence_spin_splitting_coefficient_α_eV_Å": 0, "conduction_spin_splitting_meV": 0, "conduction_spin_splitting_coefficient_α_eV_Å": 0}, "ground_state": {"method": "r²SCAN+rVV10", "program": "dft", "energy_above_hull_meV_per_atom": 5, "magnetic_order": "none"}, "notes_on_the_results": {"notes": ["Without the coupling, neither edge is a threefold level that lies clear of the other bands, so no split-off energy is given."]}, "run_times": {"this_property": ["r²SCAN single point, 2 runs (9 atoms): 10 s (3×3×3 k-mesh) and 26 s (5×5×5 k-mesh) on 4 vCPUs (Intel Xeon).", "r²SCAN single point with band energies (9 atoms, 3×3×3 k-mesh, bands at 75 k-points): 11 s on 16 vCPUs (Intel Xeon).", "r²SCAN single point with band energies, 2 runs (9 atoms, 3×3×3 k-mesh): 13 s (bands at 15 k-points) and 23 s (bands at 43 k-points) on 4 vCPUs (Intel Xeon).", "r²SCAN+SOC single point with band energies (9 atoms, 3×3×3 k-mesh, with a search for the band edges over many further k-points): 49 s on 16 vCPUs (Intel Xeon).", "Together these used 21 vCPU-minutes."]}}